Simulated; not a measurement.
{"series": "Guests at the coincidence interface of Mo(110) with Ti-terminated TiN(111)", "what_changes": "the guest", "about": "These values are gathered from the members' own records, and the series may have further members that aren't given here. A pair of members is compared in the methods that have both. The methods disagree on it if two put it in opposite orders, each by more than any stated margin, and it's otherwise too close to tell if one is within that margin. Signs are counted likewise. A percentage is null where the mean size is within the margin. Agreement between methods doesn't show that they're right.", "quantities": [{"quantity": "segregation energy, in eV: the guest's lowest form at the interface less its lowest in the bulk, so negative where it's bound", "methods_and_checks": [{"for": ["H", "B", "C", "N", "O", "F", "Mg", "Al", "Si", "P", "S", "Cl", "Ti", "V", "Ni", "Cu", "Zn", "Ga", "Ge", "Zr", "Nb", "Ru", "Pd", "Ag", "In", "Sn", "Sb", "Hf", "Ta", "W", "Re", "Pt", "Bi"], "about": "r²SCAN relaxations, from a learned potential's search, with the other methods as single points on those structures, scaled to their own lattices. They're at 0 K, with one guest in a small periodic cell. In our tests on 6 cases at interfaces, twice the area moved the lowest segregation energy by 0.04 eV on average (8% of the mean size, and at most 0.11 eV), and the change in the work of separation by 0.07 eV on average (8% of the mean size, and at most 0.18 eV). Harder searches on other potentials found a form over 0.05 eV lower, in the bulk or at the interface, in none of 20 random cases, and on the faces in 4 of 20. None of those tests had a compound wire or SiO2. Too few measurements could be compared to pass or fail our segregation energies at interfaces. Against the only one, a loosely measured enthalpy at Al's interface with Al₂O₃, r²SCAN bound the guest too weakly, by 57% of the measured size."}, {"for": ["Cr", "Mn", "Fe", "Co"], "about": "r²SCAN relaxations, from a learned potential's search, with the other methods as single points on those structures, scaled to their own lattices. They're at 0 K, with one guest in a small periodic cell. In our tests on 6 cases at interfaces, twice the area moved the lowest segregation energy by 0.04 eV on average (8% of the mean size, and at most 0.11 eV), and the change in the work of separation by 0.07 eV on average (8% of the mean size, and at most 0.18 eV). Harder searches on other potentials found a form over 0.05 eV lower, in the bulk or at the interface, in none of 20 random cases, and on the faces in 4 of 20. None of those tests had a compound wire or SiO2. Too few measurements could be compared to pass or fail our segregation energies at interfaces. Against the only one, a loosely measured enthalpy at Al's interface with Al₂O₃, r²SCAN bound the guest too weakly, by 57% of the measured size."}], "members": [{"member": "H", "r²SCAN": -1.05, "PBEsol": -1.05, "RPBE": -0.97}, {"member": "B", "r²SCAN": -1.94, "PBEsol": -1.87, "RPBE": -1.73}, {"member": "C", "r²SCAN": -2.32, "PBEsol": -2.19, "RPBE": -2.07}, {"member": "N", "r²SCAN": -2.86, "PBEsol": -2.74, "RPBE": -2.59}, {"member": "O", "r²SCAN": -3.33, "PBEsol": -3.18, "RPBE": -3.02}, {"member": "F", "r²SCAN": -3.04, "PBEsol": -2.82, "RPBE": -2.58}, {"member": "Mg", "r²SCAN": -0.04, "PBEsol": -0.01, "RPBE": -0.02}, {"member": "Al", "r²SCAN": -0.13, "PBEsol": -0.11, "RPBE": -0.12}, {"member": "Si", "r²SCAN": -0.45, "PBEsol": -0.4, "RPBE": -0.43}, {"member": "P", "r²SCAN": -0.9, "PBEsol": -0.78, "RPBE": -0.82}, {"member": "S", "r²SCAN": -1.47, "PBEsol": -1.18, "RPBE": -1.26}, {"member": "Cl", "r²SCAN": -1.62, "PBEsol": -1.34, "RPBE": -1.39}, {"member": "Ti", "r²SCAN": 0.16, "PBEsol": 0.14, "RPBE": 0.14}, {"member": "V", "r²SCAN": 0.07, "PBEsol": 0.06, "RPBE": 0.06}, {"member": "Cr", "r²SCAN": -0.06, "PBEsol": 0.03, "RPBE": 0.01}, {"member": "Mn", "r²SCAN": -0.09, "PBEsol": -0.13, "RPBE": -0.12}, {"member": "Fe", "r²SCAN": -0.14, "PBEsol": -0.19, "RPBE": -0.17}, {"member": "Co", "r²SCAN": -0.31, "PBEsol": -0.36, "RPBE": -0.34}, {"member": "Ni", "r²SCAN": -0.44, "PBEsol": -0.42, "RPBE": -0.42}, {"member": "Cu", "r²SCAN": -0.37, "PBEsol": -0.35, "RPBE": -0.35}, {"member": "Zn", "r²SCAN": -0.33, "PBEsol": -0.3, "RPBE": -0.3}, {"member": "Ga", "r²SCAN": -0.42, "PBEsol": -0.38, "RPBE": -0.39}, {"member": "Ge", "r²SCAN": -0.63, "PBEsol": -0.58, "RPBE": -0.58}, {"member": "Zr", "r²SCAN": 0.12, "PBEsol": 0.11, "RPBE": 0.13}, {"member": "Nb", "r²SCAN": 0.07, "PBEsol": 0.06, "RPBE": 0.07}, {"member": "Ru", "r²SCAN": -0.63, "PBEsol": -0.59, "RPBE": -0.59}, {"member": "Pd", "r²SCAN": -0.76, "PBEsol": -0.74, "RPBE": -0.73}, {"member": "Ag", "r²SCAN": -0.69, "PBEsol": -0.68, "RPBE": -0.66}, {"member": "In", "r²SCAN": -0.61, "PBEsol": -0.61, "RPBE": -0.58}, {"member": "Sn", "r²SCAN": -0.75, "PBEsol": -0.74, "RPBE": -0.71}, {"member": "Sb", "r²SCAN": -0.95, "PBEsol": -0.94, "RPBE": -0.9}, {"member": "Hf", "r²SCAN": 0.16, "PBEsol": 0.14, "RPBE": 0.16}, {"member": "Ta", "r²SCAN": 0.08, "PBEsol": 0.07, "RPBE": 0.08}, {"member": "W", "r²SCAN": 0.0, "PBEsol": 0.01, "RPBE": 0.01}, {"member": "Re", "r²SCAN": -0.32, "PBEsol": -0.3, "RPBE": -0.3}, {"member": "Pt", "r²SCAN": -1.01, "PBEsol": -0.97, "RPBE": -0.95}, {"member": "Bi", "r²SCAN": -1.21, "PBEsol": -1.19, "RPBE": -1.13}], "agreement": {"margin": 0.05, "PBEsol against r²SCAN": {"on_each_member's_sign": {"agree": 34, "disagree": 0, "too_close_to_tell": 3}, "on_each_pair's_order": {"agree": 621, "disagree": 0, "too_close_to_tell": 45}, "mean_difference": 0.0457, "mean_absolute_difference_as_percent_of_the_mean_size": 7.2, "mean_absolute_difference_in_changes_between_members_as_percent_of_their_mean_size": 8.5}, "RPBE against r²SCAN": {"on_each_member's_sign": {"agree": 34, "disagree": 0, "too_close_to_tell": 3}, "on_each_pair's_order": {"agree": 627, "disagree": 0, "too_close_to_tell": 39}, "mean_difference": 0.0716, "mean_absolute_difference_as_percent_of_the_mean_size": 9.8, "mean_absolute_difference_in_changes_between_members_as_percent_of_their_mean_size": 11.1}}}, {"quantity": "change in the ideal work of separation, in eV for each guest, when the interface is parted into two free faces, with the guest on the face of the wire", "methods_and_checks": [{"for": ["H", "B", "C", "N", "O", "F", "Mg", "Al", "Si", "P", "S", "Cl", "Ti", "V", "Ni", "Cu", "Zn", "Ga", "Ge", "Zr", "Nb", "Ru", "Pd", "Ag", "In", "Sn", "Sb", "Hf", "Ta", "W", "Pt"], "about": "r²SCAN relaxations, from a learned potential's search, with the other methods as single points on those structures, scaled to their own lattices. They're at 0 K, with one guest in a small periodic cell. In our tests on 6 cases at interfaces, twice the area moved the lowest segregation energy by 0.04 eV on average (8% of the mean size, and at most 0.11 eV), and the change in the work of separation by 0.07 eV on average (8% of the mean size, and at most 0.18 eV). Harder searches on other potentials found a form over 0.05 eV lower, in the bulk or at the interface, in none of 20 random cases, and on the faces in 4 of 20. None of those tests had a compound wire or SiO2. This sort missed its lab check, of the sign of a guest's effect on adhesion. With the guest in the lowest form that counted on either face, r²SCAN (in some cases r²SCAN+rVV10) had the right sign in 12 of 13 cases where it lowers a measured adhesion, and in 6 of 11 where it raises one (3 of 11 before we found values on oxides' faces unsound, and stopped counting them). With the guest kept on the wire's face those were 9 of 13 and 9 of 11. Most of the measurements are loose, and a bare face can be far more reactive than a real one."}, {"for": ["Cr", "Mn", "Fe", "Co"], "about": "r²SCAN relaxations, from a learned potential's search, with the other methods as single points on those structures, scaled to their own lattices. They're at 0 K, with one guest in a small periodic cell. In our tests on 6 cases at interfaces, twice the area moved the lowest segregation energy by 0.04 eV on average (8% of the mean size, and at most 0.11 eV), and the change in the work of separation by 0.07 eV on average (8% of the mean size, and at most 0.18 eV). Harder searches on other potentials found a form over 0.05 eV lower, in the bulk or at the interface, in none of 20 random cases, and on the faces in 4 of 20. None of those tests had a compound wire or SiO2. This sort missed its lab check, of the sign of a guest's effect on adhesion. With the guest in the lowest form that counted on either face, r²SCAN (in some cases r²SCAN+rVV10) had the right sign in 12 of 13 cases where it lowers a measured adhesion, and in 6 of 11 where it raises one (3 of 11 before we found values on oxides' faces unsound, and stopped counting them). With the guest kept on the wire's face those were 9 of 13 and 9 of 11. Most of the measurements are loose, and a bare face can be far more reactive than a real one."}], "members": [{"member": "H", "note": "In r²SCAN, PBEsol and RPBE, on the faces, the cell without the guest is magnetic, and the guest can change its moments.", "r²SCAN": -0.34, "PBEsol": -0.29, "RPBE": -0.35}, {"member": "B", "note": "In r²SCAN, PBEsol and RPBE, on the faces, the cell without the guest is magnetic, and the guest can change its moments.", "r²SCAN": 0.17, "PBEsol": 0.24, "RPBE": 0.2}, {"member": "C", "note": "In r²SCAN, PBEsol and RPBE, on the faces, the cell without the guest is magnetic, and the guest can change its moments.", "r²SCAN": 0.74, "PBEsol": 0.77, "RPBE": 0.63}, {"member": "N", "note": "In r²SCAN, PBEsol and RPBE, on the faces, the cell without the guest is magnetic, and the guest can change its moments.", "r²SCAN": 0.33, "PBEsol": 0.39, "RPBE": 0.11}, {"member": "O", "note": "In r²SCAN, PBEsol and RPBE, on the faces, the cell without the guest is magnetic, and the guest can change its moments.", "r²SCAN": -0.83, "PBEsol": -0.92, "RPBE": -1.1}, {"member": "F", "note": "In r²SCAN, PBEsol and RPBE, on the faces, the cell without the guest is magnetic, and the guest can change its moments.", "r²SCAN": -2.25, "PBEsol": -2.41, "RPBE": -2.53}, {"member": "Mg", "note": "In r²SCAN, PBEsol and RPBE, on the faces, the cell without the guest is magnetic, and the guest can change its moments.", "r²SCAN": -1.19, "PBEsol": -1.25, "RPBE": -1.13}, {"member": "Al", "note": "In r²SCAN, PBEsol and RPBE, on the faces, the cell without the guest is magnetic, and the guest can change its moments.", "r²SCAN": -0.64, "PBEsol": -0.65, "RPBE": -0.59}, {"member": "Si", "note": "In r²SCAN, PBEsol and RPBE, on the faces, the cell without the guest is magnetic, and the guest can change its moments.", "r²SCAN": -0.72, "PBEsol": -0.67, "RPBE": -0.66}, {"member": "P", "note": "In r²SCAN, PBEsol and RPBE, on the faces, the cell without the guest is magnetic, and the guest can change its moments.", "r²SCAN": -1.61, "PBEsol": -1.3, "RPBE": -1.56}, {"member": "S", "note": "In r²SCAN, PBEsol and RPBE, on the faces, the cell without the guest is magnetic, and the guest can change its moments.", "r²SCAN": -3.22, "PBEsol": -2.91, "RPBE": -3.1}, {"member": "Cl", "note": "In r²SCAN, PBEsol and RPBE, on the faces, the cell without the guest is magnetic, and the guest can change its moments.", "r²SCAN": -4.68, "PBEsol": -4.37, "RPBE": -4.54}, {"member": "Ti", "note": "In r²SCAN, PBEsol and RPBE, on the faces, the cell without the guest is magnetic, and the guest can change its moments.", "r²SCAN": -0.27, "PBEsol": -0.25, "RPBE": -0.24}, {"member": "V", "note": "In r²SCAN, PBEsol and RPBE, on the faces, the cell without the guest is magnetic, and the guest can change its moments.", "r²SCAN": -0.14, "PBEsol": -0.13, "RPBE": -0.12}, {"member": "Cr", "r²SCAN": -0.32, "PBEsol": 0.12, "RPBE": -0.05}, {"member": "Mn", "r²SCAN": -0.57, "PBEsol": -0.21, "RPBE": -0.37}, {"member": "Fe", "r²SCAN": -0.29, "PBEsol": -0.18, "RPBE": -0.24}, {"member": "Co", "r²SCAN": -0.18, "PBEsol": -0.22, "RPBE": -0.23}, {"member": "Ni", "note": "In r²SCAN, PBEsol and RPBE, on the faces, the cell without the guest is magnetic, and the guest can change its moments.", "r²SCAN": -0.42, "PBEsol": -0.38, "RPBE": -0.4}, {"member": "Cu", "note": "In r²SCAN, PBEsol and RPBE, on the faces, the cell without the guest is magnetic, and the guest can change its moments.", "r²SCAN": -0.51, "PBEsol": -0.48, "RPBE": -0.52}, {"member": "Zn", "note": "In r²SCAN, PBEsol and RPBE, on the faces, the cell without the guest is magnetic, and the guest can change its moments.", "r²SCAN": -0.68, "PBEsol": -0.68, "RPBE": -0.71}, {"member": "Ga", "note": "In r²SCAN, PBEsol and RPBE, on the faces, the cell without the guest is magnetic, and the guest can change its moments.", "r²SCAN": -0.81, "PBEsol": -0.8, "RPBE": -0.81}, {"member": "Ge", "note": "In r²SCAN, PBEsol and RPBE, on the faces, the cell without the guest is magnetic, and the guest can change its moments.", "r²SCAN": -1.02, "PBEsol": -0.96, "RPBE": -0.98}, {"member": "Zr", "note": "In r²SCAN, PBEsol and RPBE, on the faces, the cell without the guest is magnetic, and the guest can change its moments.", "r²SCAN": -1.2, "PBEsol": -1.13, "RPBE": -1.06}, {"member": "Nb", "note": "In r²SCAN, PBEsol and RPBE, on the faces, the cell without the guest is magnetic, and the guest can change its moments.", "r²SCAN": -0.29, "PBEsol": -0.26, "RPBE": -0.23}, {"member": "Ru", "note": "In r²SCAN, PBEsol and RPBE, on the faces, the cell without the guest is magnetic, and the guest can change its moments.", "r²SCAN": 0.01, "PBEsol": 0.03, "RPBE": -0.03}, {"member": "Pd", "note": "In r²SCAN, PBEsol and RPBE, on the faces, the cell without the guest is magnetic, and the guest can change its moments.", "r²SCAN": -0.61, "PBEsol": -0.46, "RPBE": -0.76}, {"member": "Ag", "note": "In r²SCAN, PBEsol and RPBE, on the faces, the cell without the guest is magnetic, and the guest can change its moments.", "r²SCAN": -1.23, "PBEsol": -1.05, "RPBE": -1.44}, {"member": "In", "note": "In r²SCAN, PBEsol and RPBE, on the faces, the cell without the guest is magnetic, and the guest can change its moments.", "r²SCAN": -1.57, "PBEsol": -1.55, "RPBE": -1.58}, {"member": "Sn", "note": "In r²SCAN, PBEsol and RPBE, on the faces, the cell without the guest is magnetic, and the guest can change its moments.", "r²SCAN": -1.64, "PBEsol": -1.6, "RPBE": -1.6}, {"member": "Sb", "note": "In r²SCAN, PBEsol and RPBE, on the faces, the cell without the guest is magnetic, and the guest can change its moments.", "r²SCAN": -1.83, "PBEsol": -1.73, "RPBE": -1.74}, {"member": "Hf", "note": "In r²SCAN, PBEsol and RPBE, on the faces, the cell without the guest is magnetic, and the guest can change its moments.", "r²SCAN": -0.88, "PBEsol": -0.87, "RPBE": -0.84}, {"member": "Ta", "note": "In r²SCAN, PBEsol and RPBE, on the faces, the cell without the guest is magnetic, and the guest can change its moments.", "r²SCAN": -0.09, "PBEsol": -0.11, "RPBE": -0.08}, {"member": "W", "note": "In r²SCAN, PBEsol and RPBE, on the faces, the cell without the guest is magnetic, and the guest can change its moments.", "r²SCAN": 0.01, "PBEsol": 0.01, "RPBE": 0.01}, {"member": "Pt", "note": "In r²SCAN, PBEsol and RPBE, on the faces, the cell without the guest is magnetic, and the guest can change its moments.", "r²SCAN": -0.28, "PBEsol": -0.22, "RPBE": -0.32}], "agreement": {"margin": 0.05, "PBEsol against r²SCAN": {"on_each_member's_sign": {"agree": 32, "disagree": 1, "too_close_to_tell": 2}, "on_each_pair's_order": {"agree": 544, "disagree": 8, "too_close_to_tell": 43}, "mean_difference": 0.0734, "mean_absolute_difference_as_percent_of_the_mean_size": 10.5, "mean_absolute_difference_in_changes_between_members_as_percent_of_their_mean_size": 12.9}, "RPBE against r²SCAN": {"on_each_member's_sign": {"agree": 32, "disagree": 0, "too_close_to_tell": 3}, "on_each_pair's_order": {"agree": 545, "disagree": 6, "too_close_to_tell": 44}, "mean_difference": 0.00257, "mean_absolute_difference_as_percent_of_the_mean_size": 9.3, "mean_absolute_difference_in_changes_between_members_as_percent_of_their_mean_size": 12.4}}}, {"quantity": "change in the ideal work of separation, in eV for each guest, when the interface is parted into two free faces, with the guest on the face of the other material", "methods_and_checks": [{"for": ["H", "B", "C", "N", "O", "F", "Mg", "Al", "Si", "P", "S", "Cl", "Ti", "V", "Ni", "Cu", "Zn", "Ga", "Ge", "Zr", "Nb", "Ru", "Pd", "Ag", "In", "Sn", "Sb", "Hf", "Ta", "W", "Pt"], "about": "r²SCAN relaxations, from a learned potential's search, with the other methods as single points on those structures, scaled to their own lattices. They're at 0 K, with one guest in a small periodic cell. In our tests on 6 cases at interfaces, twice the area moved the lowest segregation energy by 0.04 eV on average (8% of the mean size, and at most 0.11 eV), and the change in the work of separation by 0.07 eV on average (8% of the mean size, and at most 0.18 eV). Harder searches on other potentials found a form over 0.05 eV lower, in the bulk or at the interface, in none of 20 random cases, and on the faces in 4 of 20. None of those tests had a compound wire or SiO2. This sort missed its lab check, of the sign of a guest's effect on adhesion. With the guest in the lowest form that counted on either face, r²SCAN (in some cases r²SCAN+rVV10) had the right sign in 12 of 13 cases where it lowers a measured adhesion, and in 6 of 11 where it raises one (3 of 11 before we found values on oxides' faces unsound, and stopped counting them). With the guest kept on the wire's face those were 9 of 13 and 9 of 11. Most of the measurements are loose, and a bare face can be far more reactive than a real one."}, {"for": ["Cr", "Mn", "Fe", "Co"], "about": "r²SCAN relaxations, from a learned potential's search, with the other methods as single points on those structures, scaled to their own lattices. They're at 0 K, with one guest in a small periodic cell. In our tests on 6 cases at interfaces, twice the area moved the lowest segregation energy by 0.04 eV on average (8% of the mean size, and at most 0.11 eV), and the change in the work of separation by 0.07 eV on average (8% of the mean size, and at most 0.18 eV). Harder searches on other potentials found a form over 0.05 eV lower, in the bulk or at the interface, in none of 20 random cases, and on the faces in 4 of 20. None of those tests had a compound wire or SiO2. This sort missed its lab check, of the sign of a guest's effect on adhesion. With the guest in the lowest form that counted on either face, r²SCAN (in some cases r²SCAN+rVV10) had the right sign in 12 of 13 cases where it lowers a measured adhesion, and in 6 of 11 where it raises one (3 of 11 before we found values on oxides' faces unsound, and stopped counting them). With the guest kept on the wire's face those were 9 of 13 and 9 of 11. Most of the measurements are loose, and a bare face can be far more reactive than a real one."}], "members": [{"member": "H", "note": "In r²SCAN, PBEsol and RPBE, on the faces, the cell without the guest is magnetic, and the guest can change its moments.", "r²SCAN": -0.89, "PBEsol": -0.84, "RPBE": -0.9}, {"member": "B", "note": "In r²SCAN, PBEsol and RPBE, on the faces, the cell without the guest is magnetic, and the guest can change its moments.", "r²SCAN": 0.86, "PBEsol": 0.86, "RPBE": 0.79}, {"member": "C", "note": "In r²SCAN, PBEsol and RPBE, on the faces, the cell without the guest is magnetic, and the guest can change its moments.", "r²SCAN": 0.83, "PBEsol": 0.92, "RPBE": 0.69}, {"member": "N", "note": "In r²SCAN, PBEsol and RPBE, on the faces, the cell without the guest is magnetic, and the guest can change its moments.", "r²SCAN": -0.41, "PBEsol": -0.3, "RPBE": -0.61}, {"member": "O", "note": "In r²SCAN, PBEsol and RPBE, on the faces, the cell without the guest is magnetic, and the guest can change its moments.", "r²SCAN": -2.08, "PBEsol": -2.11, "RPBE": -2.3}, {"member": "F", "note": "In r²SCAN, PBEsol and RPBE, on the faces, the cell without the guest is magnetic, and the guest can change its moments.", "r²SCAN": -3.5, "PBEsol": -3.69, "RPBE": -3.78}, {"member": "Mg", "note": "In r²SCAN, PBEsol and RPBE, on the faces, the cell without the guest is magnetic, and the guest can change its moments.", "r²SCAN": -1.03, "PBEsol": -1.17, "RPBE": -1.01}, {"member": "Al", "note": "In r²SCAN, PBEsol and RPBE, on the faces, the cell without the guest is magnetic, and the guest can change its moments.", "r²SCAN": 0.79, "PBEsol": 0.68, "RPBE": 0.67}, {"member": "Si", "note": "In r²SCAN, PBEsol and RPBE, on the faces, the cell without the guest is magnetic, and the guest can change its moments.", "r²SCAN": 0.56, "PBEsol": 0.58, "RPBE": 0.4}, {"member": "P", "note": "In r²SCAN, PBEsol and RPBE, on the faces, the cell without the guest is magnetic, and the guest can change its moments.", "r²SCAN": -1.35, "PBEsol": -1.1, "RPBE": -1.4}, {"member": "S", "note": "In r²SCAN, PBEsol and RPBE, on the faces, the cell without the guest is magnetic, and the guest can change its moments.", "r²SCAN": -3.63, "PBEsol": -3.3, "RPBE": -3.56}, {"member": "Cl", "note": "In r²SCAN, PBEsol and RPBE, on the faces, the cell without the guest is magnetic, and the guest can change its moments.", "r²SCAN": -5.45, "PBEsol": -5.19, "RPBE": -5.36}, {"member": "Ti", "note": "In r²SCAN, PBEsol and RPBE, on the faces, the cell without the guest is magnetic, and the guest can change its moments.", "r²SCAN": 1.23, "PBEsol": 1.65, "RPBE": 1.33}, {"member": "V", "note": "In r²SCAN, PBEsol and RPBE, on the faces, the cell without the guest is magnetic, and the guest can change its moments.", "r²SCAN": 1.08, "PBEsol": 1.68, "RPBE": 1.27}, {"member": "Cr", "r²SCAN": 0.06, "PBEsol": 1.04, "RPBE": 0.47}, {"member": "Mn", "r²SCAN": 0.23, "PBEsol": 0.72, "RPBE": 0.28}, {"member": "Fe", "r²SCAN": 0.46, "PBEsol": 0.67, "RPBE": 0.33}, {"member": "Co", "r²SCAN": 0.3, "PBEsol": 0.23, "RPBE": 0.03}, {"member": "Ni", "note": "In r²SCAN, PBEsol and RPBE, on the faces, the cell without the guest is magnetic, and the guest can change its moments.", "r²SCAN": -0.21, "PBEsol": -0.08, "RPBE": -0.34}, {"member": "Cu", "note": "In r²SCAN, PBEsol and RPBE, on the faces, the cell without the guest is magnetic, and the guest can change its moments.", "r²SCAN": -0.44, "PBEsol": -0.41, "RPBE": -0.67}, {"member": "Zn", "note": "In r²SCAN, PBEsol and RPBE, on the faces, the cell without the guest is magnetic, and the guest can change its moments.", "r²SCAN": -0.35, "PBEsol": -0.41, "RPBE": -0.62}, {"member": "Ga", "note": "In r²SCAN, PBEsol and RPBE, on the faces, the cell without the guest is magnetic, and the guest can change its moments.", "r²SCAN": 0.1, "PBEsol": 0.04, "RPBE": -0.13}, {"member": "Ge", "note": "In r²SCAN, PBEsol and RPBE, on the faces, the cell without the guest is magnetic, and the guest can change its moments.", "r²SCAN": -0.25, "PBEsol": -0.22, "RPBE": -0.43}, {"member": "Zr", "note": "In r²SCAN, PBEsol and RPBE, on the faces, the cell without the guest is magnetic, and the guest can change its moments.", "r²SCAN": 0.53, "PBEsol": 0.97, "RPBE": 0.69}, {"member": "Nb", "note": "In r²SCAN, PBEsol and RPBE, on the faces, the cell without the guest is magnetic, and the guest can change its moments.", "r²SCAN": 1.62, "PBEsol": 2.07, "RPBE": 1.69}, {"member": "Ru", "note": "In r²SCAN, PBEsol and RPBE, on the faces, the cell without the guest is magnetic, and the guest can change its moments.", "r²SCAN": 0.27, "PBEsol": 0.38, "RPBE": 0.03}, {"member": "Pd", "note": "In r²SCAN, PBEsol and RPBE, on the faces, the cell without the guest is magnetic, and the guest can change its moments.", "r²SCAN": -0.82, "PBEsol": -0.59, "RPBE": -0.98}, {"member": "Ag", "note": "In r²SCAN, PBEsol and RPBE, on the faces, the cell without the guest is magnetic, and the guest can change its moments.", "r²SCAN": -1.43, "PBEsol": -1.26, "RPBE": -1.7}, {"member": "In", "note": "In r²SCAN, PBEsol and RPBE, on the faces, the cell without the guest is magnetic, and the guest can change its moments.", "r²SCAN": -0.88, "PBEsol": -0.87, "RPBE": -1.14}, {"member": "Sn", "note": "In r²SCAN, PBEsol and RPBE, on the faces, the cell without the guest is magnetic, and the guest can change its moments.", "r²SCAN": -0.86, "PBEsol": -0.84, "RPBE": -1.08}, {"member": "Sb", "note": "In r²SCAN, PBEsol and RPBE, on the faces, the cell without the guest is magnetic, and the guest can change its moments.", "r²SCAN": -1.75, "PBEsol": -1.58, "RPBE": -1.84}, {"member": "Hf", "note": "In r²SCAN, PBEsol and RPBE, on the faces, the cell without the guest is magnetic, and the guest can change its moments.", "r²SCAN": 1.39, "PBEsol": 1.58, "RPBE": 1.31}, {"member": "Ta", "note": "In r²SCAN, PBEsol and RPBE, on the faces, the cell without the guest is magnetic, and the guest can change its moments.", "r²SCAN": 2.5, "PBEsol": 2.75, "RPBE": 2.4}, {"member": "W", "note": "In r²SCAN, PBEsol and RPBE, on the faces, the cell without the guest is magnetic, and the guest can change its moments.", "r²SCAN": 2.84, "PBEsol": 2.93, "RPBE": 2.6}, {"member": "Pt", "note": "In r²SCAN, PBEsol and RPBE, on the faces, the cell without the guest is magnetic, and the guest can change its moments.", "r²SCAN": -0.44, "PBEsol": -0.23, "RPBE": -0.66}], "agreement": {"margin": 0.05, "PBEsol against r²SCAN": {"on_each_member's_sign": {"agree": 34, "disagree": 0, "too_close_to_tell": 1}, "on_each_pair's_order": {"agree": 554, "disagree": 20, "too_close_to_tell": 21}, "mean_difference": 0.162, "mean_absolute_difference_as_percent_of_the_mean_size": 16.9, "mean_absolute_difference_in_changes_between_members_as_percent_of_their_mean_size": 14.2}, "RPBE against r²SCAN": {"on_each_member's_sign": {"agree": 32, "disagree": 1, "too_close_to_tell": 2}, "on_each_pair's_order": {"agree": 562, "disagree": 10, "too_close_to_tell": 23}, "mean_difference": -0.0974, "mean_absolute_difference_as_percent_of_the_mean_size": 13.8, "mean_absolute_difference_in_changes_between_members_as_percent_of_their_mean_size": 9.9}}}]}